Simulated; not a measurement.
{"step": "Si2H6* → SiH3SiH2* + H*", "covered_by": "O*, 16 in the cell, or 12.9 a nm²", "face": "tetragonal WSi₂(112)", "about": "Part of a network of reactions for the thermal atomic layer deposition of WSi2 on itself. The slab was cut from the crystal at rev-vdW-DF2's lattice (a = 3.226, c = 7.858 Å), and is 8.4 Å thick, with its lowest 57% of atoms held and Si outermost. In rev-vdW-DF2 it had the lowest surface energy of 19 endings of 9 low-index faces that aren't polar, each in its smallest cell, at chemical potentials midway between those of the film's equilibria with its two neighbouring solids. In rev-vdW-DF2's tests of this slab with Cl, CO and an adatom, a finer k-mesh than the energies' moved an energy of adsorption by up to 0.005 eV (0.3%), a wider cell (where the site was the same) by 0.04 eV (2.4%), and more held layers by 0.09 eV (5.5%), where the percentages are of those energies' mean size. Its outer atoms shift off their symmetric places, in patterns that lie within 0.02 eV a cell of one another. The film is taken to be this form of the crystal, though it may grow in another, or be amorphous.", "method": "Plane-wave PAW DFT in our DFT code. rev-vdW-DF2 made the structures and vibrations, from starts that learned potentials proposed, and r²SCAN+rVV10, optB88-vdW and RPBE are single points on those structures. optB88-vdW is close kin to rev-vdW-DF2, so their agreement shows little. RPBE has no dispersion, so it binds large fragments too weakly, to the slab and to each other. A star marks what is adsorbed. Energies are electronic, with no zero-point energy unless they say so. PET-MAD ran with D3 dispersion. The slab is W24Si60, with its lowest 48 atoms held, in a cell of 1.24 nm² by 27.5 Å, with a dipole correction. Its k-mesh is 2×2 shifted for structures and 3×3 for energies, which are extrapolated from a Gaussian smearing of 0.2 eV. Each energy had a search for lower electronic states. rev-vdW-DF2's also tested for a magnet, and the other methods have spin only where it found one. In a bond or a structure the slab's atoms are marked (s) and the layer's (l), and z is from the slab's highest atom under the layer alone. Atoms count as bonded within 1.22 times the sum of their covalent radii plus 0.1 Å, and hollows of different stacking aren't told apart. Wavenumbers are with the slab held still, so by the reduced mass the stretch of a bond to one of its atoms is too low, by up to about half where that atom is much the lighter. The layer is held still too, so the stretch of a heavy atom's bond to one of its light atoms can be several times too low. The layer's copies are spectators, and whatever the equation names is added to them. Every structure has that same count, which stay whole on the slab but are arranged anew, and its energy is taken against the layer alone, as its own search arranged it, which needn't be the lowest way. What is added can squeeze the spectators into the rest of a small cell, which can cost more than on a wide face at this coverage. Only a metal atom that is added, bare or in a complex, may bond to spectators, and not if one of its ligands is their like. Any other bond to one counts as another species, and so as another step. Whether such a layer would form, or last at a process's temperature, isn't tested here. Each reactant and product is at its lowest found, in a cell of its own with the whole layer. But Si2H6* was sought by landing the free molecule, so a lower form may lie behind a barrier. A path may pass through such a form, and the values still count from the given one.", "the_layer_alone_in_rev-vdW-DF2": {"copies_by_their_bonds": {"O to 2 Si": 12, "O to 2 Si and 1 W": 3, "O to 1 Si and 1 W": 1}, "copies_under_a_slab_atom": 3, "it_rebuilds_the_face": "It moves atoms of the slab by up to about 1.7 Å."}, "search": "The learned potential PET-MAD began 18 scans and 40 guesses with the bonds half made, tried tops in 112 further arrangements of the spectators, and refined the lowest. DFT tried 3 of its lowest paths, and a lower one may exist. Moves between sites, of the spectators too, are taken to be faster than the step.", "known_errors": ["Against 15 barriers of small molecules on Ru, Rh, Ir and NiAl, derived from measurements (three are those of functionals that match molecular beams, one of them RPBE), the mean absolute error was 0.41 eV (46% of the mean size) in rev-vdW-DF2, 0.50 (55%) in r²SCAN+rVV10, 0.35 (39%) in optB88-vdW and 0.16 (18%) in RPBE. On average rev-vdW-DF2 put the 7 from the gas 0.56 eV (77%) too low, the 5 splittings on the surface 0.29 eV (31%) too low and the 3 recombinations 0.28 eV (22%) too high. In rev-vdW-DF2, 29 differences between them of over 0.2 eV (0.87 on average) were 58% off, and 86% had the right sign. So rev-vdW-DF2 missed our pass mark (0.2 eV and 25%, with differences under 50% off and 85% right in sign). RPBE met it. Trends between faces are barely tested. No measured case had a halogen, a precursor or a large ligand, or was on Mo or a silicide.", "That check is of clean faces. Among spectators only two values were checked, water's binding among O on Ru and CO's barrier to burning among O on Rh (with 0.44 of a layer, against the measured 0.5), and the mean absolute error was 0.18 eV (20% of the mean size) in rev-vdW-DF2, 0.33 (37%) in r²SCAN+rVV10, 0.18 (21%) in optB88-vdW and 0.27 (30%) in RPBE. These are too few for a pass.", "A lower arrangement may exist. A fragment that is no step's reactant has seldom had such a start.", "Of 161 random states and tops on covered faces, a search twice as long from another seed found one lower by over 0.1 eV for 29 (18%), by 1.12 eV at most, and only a higher one for 25. It found one for 1 of the 2 that had none.", "In 14 random cases with no spin in the narrower cells, VASP's r²SCAN+rVV10 gave the saddles' heights over their two ends within 0.008 eV of this program's on average (1.0% of their mean size), and 0.04 eV at worst."], "outcome": "The top is a saddle that was converged on DFT's forces, with a negative curvature along its mode. DFT relaxations from its two sides gave the structures before and after it. Those could stop at 0.05 eV/Å, so either may be a shelf and no true minimum.", "top_above_the_reactants_eV": {"covered": {"rev-vdW-DF2": 1.32, "r²SCAN+rVV10": 1.29, "optB88-vdW": 1.39, "RPBE": 1.3, "range": "0.10 eV, 8% of their mean size (0.10 eV without RPBE)"}, "clean": {"rev-vdW-DF2": 0.28, "r²SCAN+rVV10": 0.3, "optB88-vdW": 0.38, "RPBE": 0.4}}, "top_above_the_free_molecule_eV": {"covered": {"rev-vdW-DF2": 0.71, "r²SCAN+rVV10": 0.63, "optB88-vdW": 0.66, "RPBE": 1.55, "range": "0.92 eV, 104% of their mean size (0.08 eV without RPBE)", "signs": "agree"}, "clean": {"rev-vdW-DF2": -0.11, "r²SCAN+rVV10": -0.08, "optB88-vdW": -0.09, "RPBE": 0.61}}, "top_above_the_products_eV": {"covered": {"rev-vdW-DF2": 1.51, "r²SCAN+rVV10": 1.59, "optB88-vdW": 1.54, "RPBE": 1.41, "range": "0.18 eV, 12% of their mean size (0.08 eV without RPBE)"}, "clean": {"rev-vdW-DF2": 1.53, "r²SCAN+rVV10": 1.74, "optB88-vdW": 1.6, "RPBE": 1.66}}, "reaction_energy_eV": {"covered": {"rev-vdW-DF2": -0.19, "r²SCAN+rVV10": -0.3, "optB88-vdW": -0.14, "RPBE": -0.12, "range": "0.18 eV, 96% of their mean size (0.16 eV without RPBE)", "signs": "agree"}, "clean": {"rev-vdW-DF2": -1.25, "r²SCAN+rVV10": -1.44, "optB88-vdW": -1.22, "RPBE": -1.25}}, "rise_of_the_top_from_the_clean_face_eV": {"rev-vdW-DF2": 0.82, "r²SCAN+rVV10": 0.71, "optB88-vdW": 0.74, "RPBE": 0.94, "range": "0.23 eV, 29% of their mean size (0.11 eV without RPBE)", "signs": "agree"}, "rates": {"about": "By transition-state theory, at kT/h over the highest in free energy of the top and the two sides, with no tunnelling, diffusion or count of equivalent paths. Where two fragments meet, a constant is per site, and is to be multiplied by both coverages. The adsorbate's atoms vibrate harmonically on a rigid slab, with imaginary modes and those under 50 cm⁻¹ raised to that, which understates the entropy of what is loosely bound. They leave out the layer's own vibrations and the entropy of its arrangements.", "°C": [200, 300, 400], "forward": {"rev-vdW-DF2_zero_point_change_to_the_top_eV": -0.06, "rev-vdW-DF2_prefactor_over_the_top_at_300_°C_per_s": "4.5e+12", "log10_rate_constant_per_s": {"rev-vdW-DF2": [-0.8, 1.6, 3.3], "r²SCAN+rVV10": [-0.5, 1.9, 3.5], "optB88-vdW": [-1.6, 0.9, 2.7], "RPBE": [-0.6, 1.8, 3.5], "range": [1.1, 1.0, 0.8], "range_without_RPBE": [1.1, 1.0, 0.8]}}, "backward": {"rev-vdW-DF2_zero_point_change_to_the_top_eV": -0.02, "rev-vdW-DF2_prefactor_over_the_top_at_300_°C_per_s": "2.2e+13", "log10_rate_constant_per_s": {"rev-vdW-DF2": [-2.6, 0.2, 2.2], "r²SCAN+rVV10": [-3.5, -0.5, 1.6], "optB88-vdW": [-2.9, 0.0, 2.0], "RPBE": [-1.6, 1.1, 2.9], "range": [1.9, 1.6, 1.3], "range_without_RPBE": [0.9, 0.7, 0.6]}}, "from_the_gas": {"about": "Of an ideal gas that is trapped at every collision, and then either leaves or takes this step, on 15 sites a nm². It assumes a free way to where the path begins, which may be a ready hole in the layer, so the real chance may be orders of magnitude lower.", "collisions_per_site_and_s_at_10_Pa": [10000.0, 9300.0, 8600.0], "log10_chance_per_collision_if_the_way_in_is_free": {"rev-vdW-DF2": [-11.2, -9.8, -8.7], "r²SCAN+rVV10": [-10.4, -9.1, -8.1], "optB88-vdW": [-10.7, -9.3, -8.3], "RPBE": [-20.2, -17.2, -15.1], "range": [9.8, 8.1, 7.0], "range_without_RPBE": [0.8, 0.7, 0.6]}}}, "in_rev-vdW-DF2": {"apart": {"Si2H6*": "H to 1 Si", "H*": "H to 1 W", "SiH3SiH2*": "Si to 1 Si"}, "along_the_path": {"before": {"eV_against_the_top_on_the_structures_mesh": -1.26, "parting_Si1–H4_Å": 1.55, "bonded": "H to 1 Si"}, "top": {"eV_against_the_top_on_the_structures_mesh": 0.0, "parting_Si1–H4_Å": 2.12, "bonded": "Si to 1 Si; H to 1 Si"}, "after": {"eV_against_the_top_on_the_structures_mesh": -1.43, "parting_Si1–H4_Å": 3.23, "bonded": "Si to 1 Si; H to 1 Si and 1 W"}}, "at_the_top": {"bonds_to_the_slab_Å": {"Si1–Si(s)": [2.58], "H4–Si(s)": [1.56]}, "own_bonds_Å": {"Si1–H2": 1.5, "Si1–H3": 1.5, "Si1–Si5": 2.35, "Si5–H6": 1.49, "Si5–H7": 1.49, "Si5–H8": 1.49}, "bader_charge_e": -0.32, "bader_charges_e": {"Si1": 1.21, "H2": -0.61, "H3": -0.64, "H4": -0.49, "Si5": 2.12, "H6": -0.63, "H7": -0.63, "H8": -0.64}, "work_function_eV": {"the_layer_alone": 5.9, "with_it": 5.6}, "wavenumbers_cm-1": "1115i 45 65 108 129 177 208 373 417 472 478 625 662 710 838 887 909 921 1780 2089 2123 2149 2169 2193", "to_the_nearest_spectators_Å": ["H3–O(l) 2.97", "H4–O(l) 3.01", "Si1–O(l) 3.05"], "structure_Å": "Si1 0.00 0.00 2.09; H2 0.31 1.40 2.54; H3 -1.49 -0.12 1.98; H4 0.45 -0.82 0.18; Si5 1.04 -1.53 3.53; H6 2.52 -1.46 3.31; H7 0.54 -2.92 3.32; H8 0.74 -1.09 4.92; Si(s) 1.16 0.54 -0.14; O(l) -3.04 -1.49 -0.14; O(l) 3.34 -1.32 -0.53; O(l) -0.72 -2.58 0.63"}}, "notes": ["Si2H6* is bound differently on the clean face (no bond to the slab), so the two faces' values are of unlike states.", "The two faces' tops are bound in unlike ways, so their difference includes a change of path.", "In RPBE the reactant lies above the free molecule at this structure, so barriers and rates from that state mean little there."], "notes_on_the_results": {"doubts": ["Si2H6*, with the layer, moves an atom of the slab by about 1.69 Å, so it doesn't simply lie on the face as that was cut.", "H*, with the layer, moves an atom of the slab by about 1.67 Å, so it doesn't simply lie on the face as that was cut.", "SiH3SiH2*, with the layer, moves an atom of the slab by about 1.7 Å, so it doesn't simply lie on the face as that was cut.", "The top, with the layer, moves an atom of the slab by about 1.7 Å, so it doesn't simply lie on the face as that was cut."]}, "run_times": ["a search for a fragment's layers with the learned potential PET-MAD (113 atoms): 4,256 s on 16 vCPUs (AMD EPYC).", "anneals by molecular dynamics, and relaxations with a learned potential, and not DFT (100 atoms): 118 s on one shared H100.", "relaxations with a learned potential, and not DFT (100 atoms): 2 s on one shared H100.", "rev-vdW-DF2 relaxation of a slab in our DFT code, 3 runs (100 atoms): 112 to 160 s each on 16 vCPUs (AMD EPYC, Intel Xeon).", "rev-vdW-DF2 single point on a slab in our DFT code, with a search for lower electronic states, 4 runs (100 to 108 atoms): 39 to 479 s each on 16 vCPUs (AMD EPYC, Intel Xeon).", "a search for a fragment's poses with the learned potential PET-MAD (92 atoms): 310 s on 16 vCPUs (AMD EPYC).", "a search for a step's saddles with the learned potential PET-MAD, 2 runs (92 to 108 atoms): 1,399 to 2,442 s each on 16 vCPUs (AMD EPYC, Intel Xeon).", "a search for a fragment's poses among spectators with the learned potential PET-MAD (108 atoms): 860 s on 16 vCPUs (Intel Xeon).", "rev-vdW-DF2 search for a saddle and its ends in our DFT code, with the learned potential PET-MAD choosing the steps (108 atoms): 2,662 s on 16 vCPUs (Intel Xeon).", "r²SCAN+rVV10 single point on a slab in our DFT code, with a search for lower electronic states, 2 runs (100 to 108 atoms): 144 to 160 s each on 16 vCPUs (AMD EPYC).", "optB88-vdW single point on a slab in our DFT code, with a search for lower electronic states, 2 runs (100 to 108 atoms): 48 to 50 s each on 16 vCPUs (AMD EPYC).", "RPBE single point on a slab in our DFT code, with a search for lower electronic states, 2 runs (100 to 108 atoms): 33 to 95 s each on 16 vCPUs (AMD EPYC, Intel Xeon).", "rev-vdW-DF2 force constants of an adsorbate by finite differences in our DFT code, 2 runs (108 atoms): 279 to 311 s each on 16 vCPUs (AMD EPYC)."]}